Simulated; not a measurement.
{"formula": "PtTe", "space_group": "R-3m", "property": "core-level binding energy in X-ray photoemission", "of": {"line": "Te 3d5/2"}, "method": {"name": "HSE06 without the valence electrons' spin–orbit coupling, with a core electron lifted to the Fermi level on one atom in a supercell of 48 atoms, and the valence electrons relaxed (ΔSCF)", "program": "dft", "known_error": "In our tests without moments, this calculation in HSE06 put 15 measured lines of elements past Ti too low by 0.4 to 2.8 eV, so only differences between one element's crystals should be set against measurements."}, "notes": ["The energies are the calculation's own, with no measured line to set their scale. In the supercell, the DFT code's search for a lower state of the electrons was off. Satellites, vibrations and surfaces are left out."], "caution": "The crystal's structure or ground state is in some doubt; see the notes after the results.", "values": {"binding_energy_from_the_fermi_level_eV": 569.79, "counted_from": "the Fermi level"}, "structure": {"cell": {"a": 3.964, "c": 20.212}, "sites": [["Pt", "6c", 0, 0, 0.1301], ["Te", "6c", 0, 0, 0.4024]], "relaxed_in": "r²SCAN+rVV10", "starting_structure": "a measured one from the Crystallography Open Database"}, "ground_state": {"method": "r²SCAN+rVV10", "program": "dft", "energy_above_hull_meV_per_atom": 0, "magnetic_order": "none"}, "notes_on_the_results": {"notes": ["The same calculation in plain r²SCAN gives 572.51 eV. Part of that difference is the core's own, and alike in all of the element's crystals.", "The remaining notes are on the crystal's structure and ground state.", "Learned potentials relaxed some other structures of this formula and put them higher, and DFT didn't calculate them, so one may still be lower."]}, "run_times": {"this_property": ["HSE06 single point (4 atoms, 324 k-points): 2.2 min on 16 vCPUs (AMD EPYC).", "HSE06 ΔSCF core-level binding energy from a ground state and a spin-polarised core-hole run (48 atoms, 3×3×3 k-mesh): 2.8 h on 32 vCPUs (Intel Xeon).", "r²SCAN+rVV10 single point (4 atoms, 324 k-points): 8 s on 4 vCPUs (AMD EPYC).", "r²SCAN single point (4 atoms, 324 k-points): 7 s on 4 vCPUs (AMD EPYC).", "r²SCAN ΔSCF core-level binding energy from a ground state and a spin-polarised core-hole run (48 atoms, 3×3×3 k-mesh): 9.6 min on 16 vCPUs (AMD EPYC).", "Together these used 94 vCPU-hours."]}}